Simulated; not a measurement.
{"fragment": "CH3NC(CH3)NCH2", "formula": "C4H8N2", "face": "Cu(111)", "about": "Part of a network of reactions for the thermal atomic layer deposition of Cu on itself. The slab was cut from the crystal at rev-vdW-DF2's lattice (a = 3.608 Å), and is 6.2 Å thick, with its lowest 50% of atoms held. In rev-vdW-DF2's tests of this slab with Cl, CO and an adatom, a finer k-mesh than the energies' moved an energy of adsorption by up to 0.02 eV (1.4%), a wider cell (where the site was the same) by 0.03 eV (2.2%), and more held layers by 0.04 eV (3.0%), where the percentages are of those energies' mean size.", "method": "Plane-wave PAW DFT. rev-vdW-DF2 made the structures and vibrations, from starts that learned potentials proposed, and r²SCAN+rVV10, optB88-vdW and RPBE are single points on those structures. optB88-vdW is close kin to rev-vdW-DF2, so their agreement shows little, and RPBE has no dispersion, so it binds large fragments too weakly. A star marks what is adsorbed. Each fragment is alone in its cell on a clean face, where a film that grows is crowded and rough. Energies are electronic, with no zero-point energy unless they say so. The slab is Cu64, with its lowest 32 atoms held, in a cell of 0.90 nm² by 25 Å, with a dipole correction. Its k-mesh is 2×2 shifted for structures and 4×4 shifted for energies, which are extrapolated from a Gaussian smearing of 0.2 eV. Each energy had a search for lower electronic states. rev-vdW-DF2's also tested for a magnet, and the other methods have spin only where it found one. Free molecules and solids were relaxed in rev-vdW-DF2 too, in cells and meshes of their own, and each method has one cutoff for them and the slab. Atoms count as bonded within 1.22 times the sum of their covalent radii plus 0.1 Å, and hollows of different stacking aren't told apart. Wavenumbers are with the slab held still, so by the reduced mass the stretch of a bond to one of its atoms is too low, by up to about half where that atom is much the lighter.", "search": "The learned potential PET-MAD relaxed 112 starts, which were made by docking it at random sites. It then tried 96 changes to the lowest. Another learned potential relaxed 144 more starts. DFT relaxed 5 of the proposed structures.", "known_errors": ["Against 9 binding energies of H, O and small molecules on Ru, Rh and Ir, derived from measurements, the mean absolute error was 0.33 eV (29% of the mean size) in rev-vdW-DF2, 0.49 (43%) in r²SCAN+rVV10, 0.33 (29%) in optB88-vdW and 0.29 (25%) in RPBE. In rev-vdW-DF2, all of them were too strong. RPBE's error is mostly that of NH₃ and two alkanes, which it binds too weakly or not at all. In rev-vdW-DF2, 7 differences between them of over 0.2 eV (0.61 on average) were 25% off, and 100% had the right sign. So rev-vdW-DF2 missed our pass mark (0.2 eV and 25%, with differences under 50% off and 85% right in sign). Trends between faces are barely tested. No measured case had a halogen, a precursor or a large ligand, or was on Mo or a compound.", "A random 75 early fragments were searched again, about three times as hard and from another seed. In rev-vdW-DF2 that found a state over 0.1 eV lower (3% of a mean formation energy) in 6 of them, by at most 0.8 eV. The larger ones among them had had about 50 to 65 starts on PET-MAD, where later ones have 112."], "adsorption_energy_eV": {"reaction": "CH3NC(CH3)NCH2(g) → CH3NC(CH3)NCH2*", "rev-vdW-DF2": -1.54, "r²SCAN+rVV10": -2.03, "optB88-vdW": -1.55, "RPBE": -0.09, "range": "1.94 eV, 149% of their mean size (0.49 eV without RPBE)", "signs": "agree"}, "formation_energy_eV": {"reaction": "4 CH4(g) + 2 NH3(g) → CH3NC(CH3)NCH2* + 7 H2(g)", "rev-vdW-DF2": 4.6, "r²SCAN+rVV10": 4.88, "optB88-vdW": 4.47, "RPBE": 6.69, "range": "2.22 eV, 43% of their mean size (0.41 eV without RPBE)", "signs": "agree"}, "desorption": {"about": "Whole, by detailed balance with an ideal gas, assuming that every collision sticks with no barrier, on 15 sites a nm². It may react sooner. The adsorbate's atoms vibrate harmonically on a rigid slab, with imaginary modes and those under 50 cm⁻¹ raised to that, which understates the entropy of what is loosely bound.", "°C": [200, 300, 400], "rev-vdW-DF2_zero_point_change_on_adsorbing_eV": 0.03, "free_energy_of_adsorption_at_10_Pa_eV": {"rev-vdW-DF2": [-0.12, 0.17, 0.46], "r²SCAN+rVV10": [-0.61, -0.32, -0.03], "optB88-vdW": [-0.13, 0.16, 0.45]}, "log10_rate_constant_per_s": {"rev-vdW-DF2": [2.7, 5.4, 7.3], "r²SCAN+rVV10": [-2.5, 1.1, 3.6], "optB88-vdW": [2.6, 5.3, 7.2], "range": [5.2, 4.3, 3.7]}, "unbound_at_this_structure_or_too_weakly_bound_for_a_rate_in": ["RPBE"]}, "in_rev-vdW-DF2": {"bonded": "C to 1 Cu; N to 2 Cu; N to 1 Cu", "bonds_to_the_slab_Å": {"C1–Cu(s)": [2.01], "N4–Cu(s)": [2.04, 2.06], "N10–Cu(s)": [1.99]}, "own_bonds_Å": {"C1–N4": 1.45, "N4–C5": 1.37, "C5–C6": 1.5, "C5–N10": 1.31, "N10–C11": 1.46}, "bader_charge_e": -0.65, "bader_charges_e": {"C1": 0.14, "N4": -1.12, "C5": 1.0, "C6": 0.02, "N10": -1.13, "C11": 0.34}, "work_function_eV": {"clean": 5.02, "with_it": 3.83}, "d_band_centre_of_the_bonded_atoms_when_clean_eV": -2.44, "largest_move_of_a_slab_atom_Å": 0.17, "wavenumbers_cm-1": "47 66 93 115 119 148 200 214 261 270 334 467 533 544 607 617 799 934 978 1003 1035 1076 1117 1122 1148 1320 1343 1387 1413 1423 1426 1432 1444 1511 2895 2910 2942 2944 2972 2991 2998 3056", "poses_and_their_eV_above_it_on_the_structures_mesh": [["C to 1 Cu; N to 2 Cu; N to 1 Cu", 0.0], ["C to 1 Cu; N to 2 Cu; N to 1 Cu", 0.03]], "structure_Å": "C1 0.00 0.00 1.95; H2 -0.90 -0.35 2.48; H3 0.91 -0.30 2.49; N4 -0.04 1.41 1.62; C5 0.01 2.42 2.54; C6 0.08 2.11 4.01; H7 1.02 2.47 4.43; H8 0.01 1.03 4.19; H9 -0.74 2.61 4.54; N10 0.00 3.66 2.10; C11 0.04 4.76 3.05; H12 0.03 5.71 2.49; H13 -0.83 4.76 3.72; H14 0.96 4.75 3.66; Cu(s) -0.02 -0.74 0.09; Cu(s) -1.32 1.61 0.04; Cu(s) 1.26 1.61 0.02; Cu(s) -0.03 3.91 0.12"}, "run_times": ["a search for a fragment's poses with the learned potential PET-MAD (78 atoms): 1,770 s on 16 vCPUs (Intel Xeon).", "relaxations with a learned potential, and not DFT (78 atoms): 22 s on one shared H100.", "rev-vdW-DF2 relaxation of a slab, 6 runs (64 to 78 atoms): 33 to 579 s each on 16 vCPUs (AMD EPYC, Intel Xeon).", "rev-vdW-DF2 single point on a slab, with a search for lower electronic states, 3 runs (64 to 78 atoms): 22 to 1,327 s each on 16 vCPUs (AMD EPYC, Intel Xeon).", "r²SCAN+rVV10 single point on a slab, with a search for lower electronic states, 2 runs (64 to 78 atoms): 210 to 637 s each on 16 vCPUs (AMD EPYC, Intel Xeon).", "optB88-vdW single point on a slab, with a search for lower electronic states, 2 runs (64 to 78 atoms): 73 to 88 s each on 16 vCPUs (AMD EPYC, Intel Xeon).", "RPBE single point on a slab, with a search for lower electronic states, 2 runs (64 to 78 atoms): 50 to 70 s each on 16 vCPUs (AMD EPYC, Intel Xeon).", "rev-vdW-DF2 force constants of an adsorbate by finite differences in the DFT code, 3 runs (78 atoms): 280 to 839 s each on 16 vCPUs (AMD EPYC, Intel Xeon)."]}